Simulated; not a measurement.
{"formula": "Ba2IrO5", "space_group": "Pnma", "property": "magnetocrystalline anisotropy and orbital moments", "method": {"name": "r²SCAN with spin–orbit coupling, in the projected form, by second variation, without the spins' canting", "program": "dft", "known_error": "Our tests hardly cover such a crystal, and so don't give its error. r²SCAN has no unique form for spins that can tilt. On 60 random magnets with small cells, in the DFT code but with older PAW data and coarser k-meshes, the spin–orbit part in its multicollinear form, which we trust less, differed from the projected form's by a median of 21%, and had the other sign for 6."}, "notes": ["In the calculated order, spins are opposed in all of the Ir–Ir pairs at 4.05 Å and in none at 5.66 Å. The real crystal's pattern can be another.", "With so heavy an element, second variation can be a third off a self-consistent result.", "With 4d and 5d ions we have set three insulators against measurements, whose sizes are uncertain by a factor of two or three. For SrRu₂O₆ and NaOsO₃ r²SCAN gave the measured easy axis, but a smaller size, by up to about five times, or fifteen with canting left out. For (NH₄)₂ReF₆, with rubidium standing in for its ammonium, it gave about twice the size that a powder's susceptibility suggests, and the other sign.", "The anisotropy is for 0 K, and includes the dipolar energy. We haven't tested the orbital moments against measurements.", "An element's sites are numbered as they come in the structure.", "The remaining notes are on the crystal's structure and ground state.", "With spin–orbit coupling a gap in r²SCAN is usually too narrow, so it needn't be nearer the real one than the gap without.", "The magnetic orders were compared without spin–orbit coupling, which is strong on Ir, and can change which is lowest.", "r²SCAN can choose the wrong magnetic order, or give one to a crystal that really has none."], "caution": "The crystal's structure or ground state is in some doubt; see the notes after the results.", "structure": {"cell": {"a": 7.348, "b": 5.684, "c": 11.553}, "sites": [["Ba", "4c", 0.0165, 0.25, 0.2128], ["Ba", "4c", 0.3358, 0.25, 0.9202], ["Ir", "4c", 0.3307, 0.25, 0.5637], ["O", "4a", 0, 0, 0], ["O", "4c", 0.2077, 0.25, 0.4127], ["O", "4c", 0.4752, 0.25, 0.6985], ["O", "8d", 0.1803, 0.0092, 0.6182]], "relaxed_in": "r²SCAN", "starting_structure": "a calculated one from the Alexandria database"}, "values": {"anisotropy_constant_MJ_per_m3": 1.31, "anisotropy_energy_meV_per_magnetic_atom": 0.98, "easy_axis": "c", "hard_axis": "b", "direction_is_clear_of_the_known_error": null, "orbital_moments_μB": {"spins along c": {"Ir": -0.032, "O2": -0.008, "O3": -0.004, "O4": 0.03}, "spins along a": {"Ir": -0.026, "O2": 0.016, "O3": 0.016, "O4": 0.019}}}, "ground_state": {"method": "r²SCAN", "program": "dft", "energy_above_hull_meV_per_atom": 0, "magnetic_order": "antiferromagnetic"}, "notes_on_the_results": {"notes": ["These values may be far off, even in sign, since it is an insulator whose Ir has a d orbital of the minority spin that is 55% full.", "Spin–orbit coupling is added to the collinear state by second variation. In r²SCAN the spin moments within atomic spheres are Ir ±1.02, O2 ±0.18, O3 ±0.26, O4 ±0.25 μB. Without spin–orbit coupling, and on a rough k-mesh, the gap is about 0.8 eV.", "The easiest direction comes out as c. Spins along a cost 0.98 meV per magnetic atom more, and along b, the hardest, 5.25. The barrier between the first two is K = 1.31 MJ/m³.", "In meV per magnetic atom, the energy along a less that along c is made of +0.98 from spin–orbit coupling in second variation and +0.00 from the dipolar fields between the atoms (without a sample's shape). Half the change in each element's spin–orbit energy is Ba −0.01, Ir +1.46, O −0.06. That splits what two elements cause together equally between them, and would add up to the first part if second order were exact. Here the shares add up to +1.40, which is far from it, so they are at best a rough guide to which element causes the anisotropy.", "Orbital moments are means over a site's atoms, projected on orthogonalised (Löwdin) atomic orbitals, in second variation, and positive where parallel to the atom's spin.", "The dipolar part is summed over the spin density of the run without spin–orbit coupling. It leaves out each atom's field on itself, taking an atom to be all the points that lie nearest to it.", "In its projected form, r²SCAN sees the spin density only along the direction that is being tested, so a tilt of the spins away from that direction has no exchange field. Symmetry lets the spins cant when they lie along some of these directions. The projected form leaves out the energy of that canting, which can exceed the whole anisotropy, and reverse its sign. Second variation in the multicollinear form, which includes canting but can also give an ion a false anisotropy, above all one of spin ½, would make the whole energy along a less that along c +1.50 meV per magnetic atom, in place of +0.98.", "The finest k-mesh has 256 points, with a smearing of 0.05 eV. The directions are compared by their free energies at that smearing. The PAW data and the cutoff, of 627 eV, are the defaults of the DFT code.", "The remaining notes are on the crystal's structure and ground state.", "The ground state's band edges weren't searched for again with spin–orbit coupling, so its gap with that may be too wide.", "Without a U, the gap in r²SCAN of a compound with moments on an open d shell can be several times too narrow."]}, "run_times": {"this_property": ["r²SCAN single point (32 atoms, 32 k-points, spin-polarised): 34 s on 8 vCPUs (Intel Xeon).", "NumPy and SciPy, dipolar sum over the spin density: 26 s on 8 vCPUs (Intel Xeon).", "r²SCAN single point with force-theorem magnetic anisotropy, continued from the converged state, 3 runs (32 atoms, 32 k-points, spin-polarised): from 86 s to 6.6 min (256-point k-mesh for the non-self-consistent bands) on 8 vCPUs (Intel Xeon), summing to 14 min.", "Together these used 2.0 vCPU-hours."]}}